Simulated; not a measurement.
{"film": "Cu", "face": "Cu(111)", "precursor": "Cu(hfac)2", "co_reactants": ["NH3"], "abbreviations": {"Hhfac": "hexafluoroacetylacetone (enol), C5H2O2F6", "hfac": "hexafluoroacetylacetonate, C5HO2F6"}, "about": "A calculated cycle of thermal atomic layer deposition (ALD), in growth on one face of the film itself, so it says nothing of nucleation on another material. Its values are calculated, and use a measurement only where they say so. The precursor and the process may never have been tried, and volatility wasn't calculated. * marks an adsorbed species, (g) a gas and (s) a solid. Formulas show which atoms are joined, and no multiple bonds.", "caveat": "In rev-vdW-DF2's tests of this slab with Cl, CO and an adatom, a finer k-mesh than the energies' moved an energy of adsorption by up to 0.02 eV (1.4%), a wider cell (where the site was the same) by 0.03 eV (2.2%), and more held layers by 0.04 eV (3.0%), where the percentages are of those energies' mean size.", "series": ["Thermal ALD on Cu(111) with NH3, in which the metal's precursor changes", "Thermal ALD on Cu(111) from Cu(hfac)2, in which the co-reactant changes", "Thermal ALD from Cu(hfac)2 and NH3, in which the film or its face changes"], "conditions": "Cu(hfac)2 at 10 Pa for 2 s, then NH3 at 100 Pa for 10 s, each followed by 5 s in vacuum.", "method": {"slab": "The slab was cut from the crystal at rev-vdW-DF2's lattice (a = 3.608 Å), and is 6.2 Å thick, with its lowest 50% of atoms held.", "dft": "Plane-wave PAW DFT in our DFT code. Each adsorbed fragment and each step was calculated alone on a slab about 11 to 14 Å wide. Learned potentials proposed poses and paths, and rev-vdW-DF2 gave the structures and the adsorbates' harmonic vibrations. r²SCAN+rVV10, optB88-vdW and RPBE are single points on those. optB88-vdW is close kin to rev-vdW-DF2, so their agreement shows little. RPBE has no dispersion, and can leave a molecule unbound on those structures, which acts as a false barrier to its landing, so its kinetics means little for bulky precursors.", "network": "The steps were listed by rule: the loss of each ligand, the scissions of small fragments, chosen transfers of H and of ligands, and the ways to volatile products. A step outside that list may be faster. A metal complex or silane that any of our cycles doses is taken only in the pose in which it lands, even where a step makes it on the face. Some have a form that is lower by 0.2 to about 2 eV, so such a step can be far too slow. A larger ligand breaks down only by the one or two routes that a rough search with the learned potential PET-MAD found easiest, and takes H in one order. That choice matters: for one Ru precursor, adding other cycles' carbon fragments cut the growth 7 to 600 times, and the precursor's own deposition thousands of times.", "rates": "Harmonic transition-state theory, on the adsorbates' own modes less a saddle's lowest, with those under 50 cm⁻¹ raised to that, and ideal gases with their full entropy. There's no tunnelling, and equivalent paths count once. Diffusion and a molecule's landing in its adsorbed state are assumed to have no barrier. An atom joins or leaves a solid, with no barrier, as a bare adatom. On a flat face a lone one usually lies well above the solid, so the last ligand may leave more easily at a real step or island. A metal atom can also do so with one of the face's O, as at a kink, and in a further run with one halogen. Either can give etching, which may or may not be real. Where DFT's layers of a compound film's own elements, or of Al or Zn, gather into islands, atoms also pass straight between those and the solids, which can speed etching as well as growth, though a step's values are a lone adatom's. Other atoms first have to leave theirs.", "simulation": "Our own mean-field rate equations, with 15 sites a nm² and nothing fitted to measurements, ran from the clean face for up to 100 cycles. Residues can go on building up for thousands, so even a growth that isn't marked as still changing may later fall, or stop. By-products never return, one with a metal, Si or B but no C or H leaves no faster than its vapour pressure in that functional allows (where it isn't also a reactant, and the calculated solids and 100 Pa of O2 can make it up; RPBE's is often many powers of ten above the others', and can give false etching), and the face keeps its structure. In a cycle, residues stay on top and block the face, and a solid that their chemical potentials favour is only noted. The precursor was also run by itself, on the steps that all its cycles on this face share, and once more with its metal's carbides, nitrides, oxides and phosphides free to grow and one atomic layer of the film within reach. Any carbon of its own can also become graphite, with no barrier, in a third such run, and in no other. In those three its own O, and its N except on a nitride, are crowded as its other fragments are. No other solid has a surface of its own, so the model can miss the growth of an oxide that ends a real window. The cycles ended sooner only where they repeated exactly, or were very slow to integrate. Any others are marked as still changing if their deposit varied by over 5% plus 0.005 atoms a nm² in the last 30, unless they swing. A swing's mean can depend on the time steps. Bare foreign adatoms that are under 1e-20 a site name no solid, unless the face also holds islands of them, or bare carbon chains.", "crowding": "A fragment's binding weakens as in DFT's layers of it, or of one with the same two or more atoms other than H, and steeply beyond the densest, which a small cell can make too sharp for a large ligand. Any other, and NH3, is raised by the layer's spreading pressure times its van der Waals footprint, and if it's volatile by at most its binding. Any attraction in DFT's layers is left out, unless single atoms gather into islands. A gas with a calculated vapour pressure counts as volatile above 1e-4 Pa, a sharp switch that can itself start or stop the growth. Only this cycle's own layers lend their curves, so another cycle on this face may crowd the same fragment differently. A molecule that may lie on top of the layer takes almost no room, so one that evaporates slowly can pile up past a layer. A metal complex's saddle is raised as its reactants are, and any other by the mean of its two sides. There are no hydrogen bonds between unlike species, so NH3 and H2O are hindered too much. In 5678 of our rev-vdW-DF2 calculations of a fragment or a saddle in a layer of another, made after this rule was chosen, the mean rise was 0.52 eV, and 0.80 eV by this rule, whose mean error was 0.50 eV (77% of the rises' mean size). 40% of those layers were of O, CO, Cl or F, and 75% on pure metals. A full layer can jam, since a step's products need their whole size in it, which can give a false lack of growth. Growth can be very sensitive to those sizes: making one residue 7% smaller cut one cycle's a hundredfold, and giving fragments that differ only in H their own sizes, in place of one, moved some onsets by over 200 K, in several functionals alike. The model also assumes that H crowds only H, that bare metal atoms crowd only each other, that a co-reactant's own O, N, halogen, Si, B, Al or Zn species crowd only each other (but for O beside a halide or oxide precursor), and that all the rest crowd each other. In DFT's layers those groups do crowd each other. The assumption stands in for a real layer's defects and for reactions on top of it, so the groups' amounts can add up to more than a real face holds. One further run has a single group. Where a layer was calculated in two cells, and its lone fragment binds more strongly in the wider one than in the narrower, that gain is left out, as is any smaller repulsion."}, "checks_against_measurements": ["This model missed our pass mark against published processes (70% of each outcome right, and temperatures within 50 K, better than guessing their median and 75% in order). So did an earlier version, whose cases guided its changes. It ran at its own doses, on flat faces, and is fitted to no case, but wasn't built blind to any. Growth counted, self-limited or not, at any temperature that the paper tried, unless one foreign solid stayed favoured. The figures are rev-vdW-DF2's. Its new cases are too few for a pass. Of 6 processes that grew the metal, it grew it in 3, but all of those are just old cases with one more dose. In 6 that grew an oxide or a nitride, it grew no metal, but nothing else either. For 7 precursors, its temperatures of decomposition were a mean 219 K from the published ones (42% of the absolute temperature; +162 K with its sign), or 120 K (23%; +40 K) if their carbon can become graphite, against 85 K for guessing their median. Many of the published ones are only upper bounds, and one is disputed. On the old cases, which are no test of the changes, it grew the metal in 19 of the 24 that did (RPBE in 4, and rev-vdW-DF2 in 2 if every adsorbate crowds every other), and wrongly in 3 of the 11 that didn't. It was off by 78 K (16%; +58 K) in 18 lowest reported temperatures of growth, against 47 K for guessing, and by 267 K (50%; +255 K) in 8 of decomposition, or 126 K (24%; +37 K) with graphite, against 86 K. Temperatures outside 50 to 650 °C count as those ends, and without graphite 9 of the 15 precursors didn't decompose below 650 °C. Most of the processes that grew the metal burn the ligands of Ru, Rh or Ir, and none confirms the model's growth from a chloride, or of a silicide or an aluminide.", "The model also missed our pass mark on published processes for Co, Cu, Ni, Pt, W and four nitrides, with no silicide or aluminide among them. They were listed beforehand, but the model was then changed after runs on closely related cycles, and a few weren't calculated. In rev-vdW-DF2 it grew the metal in 13 of 15 that did (7 if every adsorbate crowds every other, and 4 in RPBE), though two of those were only a Cu precursor's own decomposition. The count stayed at 13 until more of nitrogen's steps were added, which made it 14, but that came after these results had been seen, so the gain is no test. It grew the metal in just 2 of 12 more that had been set aside as poorer tests. It grew a conducting nitride in 2 of 10 that did, and only from 450 °C. Of 28 that gave an oxide, another nitride or nothing, it wrongly grew the conductor in 11 (4 with that crowding), and nothing in 14. With O₂ or O₃ as the only co-reactant, all 12 processes of Co, Cu, Ni and W really gave oxides, but it gave the metal in 7. It was off by a mean 122 K (23% of the absolute temperature; +89 K with its sign) in 11 lowest reported temperatures of growth, most of all on the nitrides, against 79 K for guessing their median. In 11 temperatures of decomposition, many only bounds and none on Cu or Ni, it was off by 264 K (51%; +264 K), or 135 K (26%; +84 K) with graphite, against 66 K. Those figures count as 650 °C the 2 that didn't grow below that, and the 7 that didn't decompose (1 with graphite).", "Against the tabulated enthalpies of 26 whole reactions of 12 precursors (halides, carbonyls and RuO₄), for each molecule of precursor, the mean absolute error was 1.57 eV (47% of the mean size) in rev-vdW-DF2, 1.59 (47%) in r²SCAN+rVV10, 1.94 (57%) in optB88-vdW and 1.76 (52%) in RPBE. Every one was too far uphill in every method, so the methods' spread doesn't show this error. VASP repeated three of them in all but RPBE, and was a further 0.05 to 0.36 eV uphill (2% to 13% of the error). In rev-vdW-DF2, 93 differences between them of over 0.3 eV (5.1 on average) were 15% off, and 95% had the right sign. So rev-vdW-DF2 missed our pass mark (0.5 eV and 15%). For 3 that burn two precursors' ligands, the mean absolute error was 5.53 eV (8.9% of the mean size) in rev-vdW-DF2, 4.46 (7.1%) in r²SCAN+rVV10, 5.67 (9.1%) in optB88-vdW and 4.88 (7.8%) in RPBE. So rev-vdW-DF2 missed our pass mark (the same).", "Against 15 barriers of small molecules on Ru, Rh, Ir and NiAl, derived from measurements (three are those of functionals that match molecular beams, one of them RPBE), the mean absolute error was 0.41 eV (46% of the mean size) in rev-vdW-DF2, 0.50 (55%) in r²SCAN+rVV10, 0.35 (39%) in optB88-vdW and 0.16 (18%) in RPBE. On average rev-vdW-DF2 put the 7 from the gas 0.56 eV (77%) too low, the 5 splittings on the surface 0.29 eV (31%) too low and the 3 recombinations 0.28 eV (22%) too high. In rev-vdW-DF2, 29 differences between them of over 0.2 eV (0.87 on average) were 58% off, and 86% had the right sign. So rev-vdW-DF2 missed our pass mark (0.2 eV and 25%, with differences under 50% off and 85% right in sign). RPBE met it. Trends between faces are barely tested. No measured case had a halogen, a precursor or a large ligand, or was on Mo or a silicide.", "Against 9 binding energies of H, O and small molecules on Ru, Rh and Ir, derived from measurements, the mean absolute error was 0.33 eV (29% of the mean size) in rev-vdW-DF2, 0.49 (43%) in r²SCAN+rVV10, 0.33 (29%) in optB88-vdW and 0.29 (25%) in RPBE. In rev-vdW-DF2, all of them were too strong. RPBE's error is mostly that of NH₃ and two alkanes, which it binds too weakly or not at all. In rev-vdW-DF2, 7 differences between them of over 0.2 eV (0.61 on average) were 25% off, and 100% had the right sign. So rev-vdW-DF2 missed our pass mark (0.2 eV and 25%, with differences under 50% off and 85% right in sign). Trends between faces are barely tested. No measured case had a halogen, a precursor or a large ligand, or was on Mo or a compound."], "this_network": {"fragments": 85, "steps": {"with a saddle": 126, "with an estimated top": 1, "dropped, since a fragment of theirs falls apart by itself": 1}, "layers": 18}, "how_steps_are_given": "Each functional's list is the reaction energy and the barrier (electronic, in eV), and log10 of the rate constant per second at 200, 300 and 400 °C. All are for the bare face, and count from reactants that lie apart, so crowding changes them. A rate is the constant times each reactant's coverage, and a landing's is for one site at its dose's pressure. The bonds and the prefactor are rev-vdW-DF2's, and the prefactor goes with the electronic barrier at 300 °C. The lists of fastest steps rank only scissions, chosen transfers and desorption, and not additions or most other reverse steps, which may be faster.", "cycle": {"simulation": "rev-vdW-DF2's at 475 °C", "outcome": "self-limited growth, with solid C favoured", "its last cycle's balance for each Cu atom, to two figures, without traces but with side reactions, which an endless supply of gas can make huge": "Cu(hfac)2(g) + 12 NH3(g) → Cu(s) + 0.31 Hhfac(g) + 0.065 CH2CO(g) + 2.3 C2H2(g) + 3.9 NHNH(g) + 0.33 HCN(g) + 3.3 CO(g) + 7.3 H2(g) + 2 N2(g) + 10 HF(g)", "route": "One closed route along that cycle's net flows, for one unit of Cu. Others run beside it, so its net reaction needn't be the balance.", "net": {"reaction": "Cu(hfac)2(g) + 8 NH3(g) → Cu(s) + 3 C2H2(g) + 4 NHNH(g) + 4 CO(g) + 12 HF(g)", "electronic energy, and free energy at 200, 300 and 400 °C with each gas at 1 bar, in eV": {"rev-vdW-DF2": [16.95, 5.14, 2.95, 0.76], "r²SCAN+rVV10": [19.41, 7.6, 5.41, 3.22], "optB88-vdW": [16.57, 4.76, 2.57, 0.38], "RPBE": [13.84, 2.03, -0.16, -2.35]}, "agreement": "The functionals disagree on the sign at 300 °C, where they differ by up to 5.57 eV, or 201% of its mean size.", "by_other_methods": {"about": "Enthalpy at 298 K, partly from measurement. The gases and the solid's free atoms are in each method, in Gaussians, with rev-vdW-DF2's vibrations. The atoms condense by their elements' measured enthalpies of sublimation (CRC Handbook, 2000), and a compound forms from its elements in rev-vdW-DF2. It has no spin–orbit coupling, whose lowering of a heavy atom would put deposition further downhill. No rate or simulation uses it. Against the tabulated enthalpies of 12 reductions of gaseous halides and oxides by H₂, the mean absolute error was 0.46 eV (20% of the mean size) in ωB97M-V, 0.55 (23%) in ωB97M(2) and 0.35 (15%) in CCSD(T). So ωB97M-V missed our pass mark (0.5 eV and 15%). On the 26 reactions by which the slabs' methods were checked, the mean absolute error was 0.72 eV (21% of the mean size) in ωB97M-V, 0.85 (25%) in ωB97M(2) and 0.32 (9.4%) in CCSD(T). On the 3 that burn ligands, the mean absolute error was 1.68 eV (2.7% of the mean size) in ωB97M-V, 1.68 (2.7%) in ωB97M(2) and 0.32 (2.1%) in CCSD(T) (on the 1 that gave a value). No scored case had Rh or Ir.", "enthalpy_at_25_°C_eV": {"ωB97M-V": 14.59, "ωB97M(2)": 13.85}}}, "doses": [{"dose": "Cu(hfac)2", "sum": "Cu(hfac)2(g) → Cu(s) + 12/7 CF3C(O)CC(CF3)O* + 1/7 C2H2(g) + 4/7 CCO* + 12/7 HF(g)", "steps": [{"step": "Cu(hfac)2(g) → Cu(hfac)2*", "rev-vdW-DF2": [-1.65, 0.0, 3.6, 3.5, 3.5], "r²SCAN+rVV10": [-2.08, 0.0, 3.6, 3.5, 3.5], "optB88-vdW": [-2.04, 0.0, 3.6, 3.5, 3.5], "RPBE": [0.42, 0.42, -5.9, -4.9, -4.2]}, {"step": "Cu(hfac)2* → Cu(hfac)* + hfac*", "rev-vdW-DF2": [0.04, 0.1, 11.5, 11.7, 11.9], "r²SCAN+rVV10": [-0.01, 0.11, 11.4, 11.6, 11.8], "optB88-vdW": [0.16, 0.16, 11.6, 11.8, 11.9], "RPBE": [-0.17, 0.04, 12.1, 12.2, 12.3], "bonds_at_the_saddle": "Cu–O 2.46 Å", "log10_prefactor": 12.6}, {"step": "Cu(hfac)* → Cu* + hfac*", "rev-vdW-DF2": [0.62, 0.69, 5.7, 7.0, 7.9], "r²SCAN+rVV10": [0.56, 0.67, 5.9, 7.1, 8.0], "optB88-vdW": [0.59, 0.63, 6.4, 7.5, 8.3], "RPBE": [1.07, 1.07, 1.6, 3.6, 5.0], "bonds_at_the_saddle": "Cu–O 3.89 Å", "log10_prefactor": 13.0}, {"step": "hfac* → CF2C(O)CHC(CF3)O* + F*", "times": "2/7", "rev-vdW-DF2": [0.14, 0.92, 3.3, 4.9, 6.0], "r²SCAN+rVV10": [-0.16, 0.85, 4.0, 5.5, 6.5], "optB88-vdW": [0.12, 0.87, 3.8, 5.3, 6.4], "RPBE": [0.69, 1.33, -1.2, 1.2, 2.9], "bonds_at_the_saddle": "C–F 1.93 Å", "log10_prefactor": 13.0}, {"step": "hfac* → CF3C(O)CC(CF3)O* + H*", "times": "12/7", "rev-vdW-DF2": [0.37, 1.15, 1.7, 3.6, 4.9], "r²SCAN+rVV10": [0.22, 1.15, 1.8, 3.6, 4.9], "optB88-vdW": [0.46, 1.26, 0.6, 2.6, 4.1], "RPBE": [0.62, 1.3, 0.2, 2.3, 3.8], "bonds_at_the_saddle": "C–H 1.70 Å", "log10_prefactor": 13.7}, {"step": "CF2C(O)CHC(CF3)O* → CF2C(O)CHC(CF2)O* + F*", "times": "2/7", "rev-vdW-DF2": [0.28, 0.85, 4.4, 5.9, 7.0], "r²SCAN+rVV10": [-0.02, 4.4, 5.9, 7.0], "optB88-vdW": [0.25, 0.81, 4.8, 6.2, 7.3], "RPBE": [0.7, 1.07, 2.0, 3.9, 5.3], "bonds_at_the_saddle": "C–F 1.96 Å", "log10_prefactor": 13.3}, {"step": "CF2C(O)CHC(CF2)O* → CF2C(O)CHC(CF)O* + F*", "times": "2/7", "rev-vdW-DF2": [0.34, 0.98, 3.4, 5.2, 6.4], "r²SCAN+rVV10": [0.24, 0.93, 4.0, 5.7, 6.8], "optB88-vdW": [0.33, 0.94, 3.9, 5.6, 6.8], "RPBE": [0.31, 1.06, 2.6, 4.5, 5.9], "bonds_at_the_saddle": "C–F 2.38 Å", "log10_prefactor": 13.8}, {"step": "CF2C(O)CHC(CF)O* → CC(O)CHC(CF2)O* + F*", "times": "2/7", "rev-vdW-DF2": [-0.28, 0.65, 7.1, 8.3, 9.1], "r²SCAN+rVV10": [-0.49, 0.6, 7.6, 8.7, 9.4], "optB88-vdW": [-0.3, 0.61, 7.5, 8.6, 9.4], "RPBE": [-0.17, 0.65, 7.1, 8.2, 9.1], "bonds_at_the_saddle": "C–F 2.14 Å", "log10_prefactor": 14.0}, {"step": "CC(O)CHC(CF2)O* → CHC(CF2)O* + CCO*", "times": "2/7", "rev-vdW-DF2": [-0.22, 0.79, 5.4, 6.8, 7.9], "r²SCAN+rVV10": [-0.25, 0.73, 6.1, 7.4, 8.3], "optB88-vdW": [-0.23, 0.81, 5.2, 6.7, 7.7], "RPBE": [-0.57, 4.9, 6.4, 7.5], "bonds_at_the_saddle": "C–C 2.06 Å", "log10_prefactor": 13.8}, {"step": "CHC(CF2)O* → CHC(CF)O* + F*", "times": "2/7", "rev-vdW-DF2": [-0.01, 0.57, 7.7, 8.6, 9.3], "r²SCAN+rVV10": [-0.27, 0.47, 8.7, 9.5, 10.1], "optB88-vdW": [-0.01, 0.54, 8.0, 8.9, 9.5], "RPBE": [0.15, 0.67, 6.6, 7.8, 8.6], "bonds_at_the_saddle": "C–F 2.17 Å", "log10_prefactor": 13.7}, {"step": "CHC(CF)O* → CHC(C)O* + F*", "times": "2/7", "rev-vdW-DF2": [0.05, 0.92, 3.9, 5.6, 6.8], "r²SCAN+rVV10": [-0.2, 0.9, 4.1, 5.8, 6.9], "optB88-vdW": [0.03, 0.89, 4.3, 5.9, 7.0], "RPBE": [0.19, 1.0, 3.1, 4.9, 6.2], "bonds_at_the_saddle": "C–F 2.03 Å", "log10_prefactor": 13.7}, {"step": "CHC(C)O* → CCO* + CH*", "times": "2/7", "rev-vdW-DF2": [-0.78, 0.61, 7.2, 8.3, 9.1], "r²SCAN+rVV10": [-0.88, 0.66, 6.7, 7.9, 8.8], "optB88-vdW": [0.59, 7.4, 8.5, 9.3], "RPBE": [-0.88, 0.56, 7.8, 8.8, 9.5], "bonds_at_the_saddle": "C–C 1.91 Å", "log10_prefactor": 13.7}, {"step": "2 CH* → C2H2*", "times": "1/7", "rev-vdW-DF2": [-1.83, 0.25, 10.1, 10.6, 11.0], "r²SCAN+rVV10": [-1.86, 0.28, 9.8, 10.4, 10.7], "optB88-vdW": [-1.81, 0.26, 10.0, 10.5, 10.9], "RPBE": [-1.82, 0.3, 9.6, 10.2, 10.6], "bonds_at_the_saddle": "C–C 2.45 Å", "log10_prefactor": 12.9}, {"step": "C2H2* → C2H2(g)", "times": "1/7", "rev-vdW-DF2": [1.47, 1.47, 1.5, 4.2, 6.0], "r²SCAN+rVV10": [1.9, 1.9, -3.1, 0.4, 2.8], "optB88-vdW": [1.34, 1.34, 2.9, 5.3, 7.0], "RPBE": [0.75, 0.75, 9.2, 10.5, 11.4], "log10_prefactor": 17.1}, {"step": "F* + H* → HF*", "times": "12/7", "rev-vdW-DF2": [0.23, 1.08, 2.9, 4.8, 6.2], "r²SCAN+rVV10": [0.61, 1.38, -0.3, 2.2, 4.0], "optB88-vdW": [0.25, 1.1, 2.7, 4.7, 6.1], "RPBE": [-0.12, 0.96, 4.2, 5.9, 7.2], "bonds_at_the_saddle": "F–H 1.49 Å", "log10_prefactor": 14.4}, {"step": "HF* → HF(g)", "times": "12/7", "rev-vdW-DF2": [0.15, 0.15, 11.9, 12.1, 12.2], "r²SCAN+rVV10": [0.2, 0.2, 11.4, 11.6, 11.8], "optB88-vdW": [0.17, 0.17, 11.7, 11.9, 12.0], "RPBE": [0.02, 0.02, 13.0, 13.1, 13.1], "log10_prefactor": 13.4}, {"step": "Cu* → Cu(s)", "reaction_energy_eV": {"rev-vdW-DF2": -0.81, "r²SCAN+rVV10": -0.97, "optB88-vdW": -0.76, "RPBE": -0.7}}]}, {"dose": "NH3", "sum": "12/7 CF3C(O)CC(CF3)O* + 4/7 CCO* + 8 NH3(g) → 20/7 C2H2(g) + 4 NHNH(g) + 4 CO(g) + 72/7 HF(g)", "steps": [{"step": "CF3C(O)CC(CF3)O* → CF2C(O)CC(CF3)O* + F*", "times": "12/7", "rev-vdW-DF2": [0.59, 0.94, 3.6, 5.3, 6.5], "r²SCAN+rVV10": [0.36, 0.93, 3.6, 5.3, 6.5], "optB88-vdW": [0.58, 0.91, 3.9, 5.5, 6.7], "RPBE": [0.94, 1.16, 1.2, 3.3, 4.8], "bonds_at_the_saddle": "C–F 1.98 Å", "log10_prefactor": 13.5}, {"step": "CF2C(O)CC(CF3)O* → CF3C(O)CC(CF)O* + F*", "times": "12/7", "rev-vdW-DF2": [0.03, 0.8, 5.1, 6.5, 7.5], "r²SCAN+rVV10": [-0.21, 0.7, 6.1, 7.3, 8.2], "optB88-vdW": [0.0, 0.75, 5.6, 7.0, 7.9], "RPBE": [0.19, 0.92, 3.8, 5.4, 6.6], "bonds_at_the_saddle": "C–F 2.04 Å", "log10_prefactor": 13.5}, {"step": "CF3C(O)CC(CF)O* → CF2C(O)CC(CF)O* + F*", "times": "12/7", "rev-vdW-DF2": [0.55, 0.79, 4.9, 6.4, 7.4], "r²SCAN+rVV10": [0.44, 0.79, 5.0, 6.4, 7.4], "optB88-vdW": [0.51, 0.75, 5.4, 6.7, 7.7], "RPBE": [0.67, 0.93, 3.4, 5.1, 6.3], "bonds_at_the_saddle": "C–F 2.06 Å", "log10_prefactor": 13.3}, {"step": "CF2C(O)CC(CF)O* → CF2C(O)CCO* + CF*", "times": "12/7", "rev-vdW-DF2": [0.09, 0.93, 3.5, 5.2, 6.3], "r²SCAN+rVV10": [0.1, 0.83, 4.5, 6.0, 7.0], "optB88-vdW": [0.05, 0.95, 3.2, 4.9, 6.1], "RPBE": [-0.14, 1.17, 0.9, 3.0, 4.4], "bonds_at_the_saddle": "C–C 2.13 Å", "log10_prefactor": 13.3}, {"step": "CF2C(O)CCO* → CFC(O)CCO* + F*", "times": "12/7", "rev-vdW-DF2": [-0.16, 0.58, 7.0, 8.1, 8.8], "r²SCAN+rVV10": [-0.4, 0.51, 7.8, 8.8, 9.4], "optB88-vdW": [-0.17, 0.56, 7.3, 8.3, 9.0], "RPBE": [-0.02, 0.69, 5.9, 7.2, 8.1], "bonds_at_the_saddle": "C–F 2.15 Å", "log10_prefactor": 13.2}, {"step": "CFC(O)CCO* → CFCO* + CCO*", "times": "12/7", "rev-vdW-DF2": [0.15, 0.59, 7.2, 8.3, 9.0], "r²SCAN+rVV10": [-0.03, 0.57, 7.4, 8.4, 9.2], "optB88-vdW": [0.21, 0.58, 7.3, 8.3, 9.1], "RPBE": [0.16, 0.61, 7.0, 8.1, 8.9], "bonds_at_the_saddle": "C–C 2.25 Å", "log10_prefactor": 13.5}, {"step": "CFCO* → CCO* + F*", "times": "12/7", "rev-vdW-DF2": [-1.49, 0.33, 9.9, 10.5, 11.0], "r²SCAN+rVV10": [-1.73, 0.44, 8.7, 9.6, 10.2], "optB88-vdW": [-1.6, 0.22, 11.0, 11.5, 11.8], "RPBE": [-1.52, 0.25, 10.7, 11.2, 11.6], "bonds_at_the_saddle": "C–F 1.78 Å", "log10_prefactor": 13.4}, {"step": "NH3(g) → NH3*", "times": "8", "rev-vdW-DF2": [-0.68, 0.0, 5.3, 5.2, 5.2], "r²SCAN+rVV10": [-0.82, 0.0, 5.3, 5.2, 5.2], "optB88-vdW": [-0.68, 0.0, 5.3, 5.2, 5.2], "RPBE": [-0.22, 0.0, 4.7, 4.6, 4.5]}, {"step": "CF* → C* + F*", "times": "12/7", "rev-vdW-DF2": [0.65, 1.73, -4.8, -1.6, 0.6], "r²SCAN+rVV10": [0.35, 1.66, -4.1, -1.0, 1.1], "optB88-vdW": [0.61, 1.7, -4.4, -1.3, 0.9], "RPBE": [0.87, 1.86, -6.2, -2.8, -0.4], "bonds_at_the_saddle": "C–F 2.08 Å", "log10_prefactor": 13.6}, {"step": "NH3* + F* → NH2* + HF*", "times": "8", "rev-vdW-DF2": [0.78, 0.78, 5.5, 6.7, 7.5], "r²SCAN+rVV10": [0.98, 0.98, 3.8, 5.2, 6.2], "optB88-vdW": [0.82, 0.82, 5.2, 6.4, 7.3], "RPBE": [0.6, 0.65, 6.2, 7.2, 8.0], "bonds_at_the_saddle": "N–H 1.54 Å, H–F 1.04 Å", "log10_prefactor": 13.5}, {"step": "NH2* → NH* + H*", "times": "8", "rev-vdW-DF2": [0.41, 1.43, -0.4, 2.0, 3.6], "r²SCAN+rVV10": [0.29, 1.42, -0.2, 2.1, 3.7], "optB88-vdW": [0.45, 1.49, -1.1, 1.4, 3.1], "RPBE": [0.52, 1.57, -1.9, 0.7, 2.6], "bonds_at_the_saddle": "N–H 1.62 Å", "log10_prefactor": 14.5}, {"step": "CCO* + H* → CHCO*", "times": "4", "rev-vdW-DF2": [0.02, 0.92, 4.1, 5.8, 6.9], "r²SCAN+rVV10": [0.14, 1.01, 3.1, 5.0, 6.2], "optB88-vdW": [-0.03, 0.96, 3.7, 5.4, 6.7], "RPBE": [-0.02, 0.93, 4.0, 5.7, 6.9], "bonds_at_the_saddle": "C–H 1.68 Å", "log10_prefactor": 13.9}, {"step": "CHCO* → CO* + CH*", "times": "4", "rev-vdW-DF2": [0.67, 1.33, -1.3, 1.0, 2.7], "r²SCAN+rVV10": [0.59, 1.29, -1.0, 1.3, 3.0], "optB88-vdW": [0.73, 1.4, -2.1, 0.4, 2.2], "RPBE": [0.79, 1.49, -3.0, -0.4, 1.5], "bonds_at_the_saddle": "C–C 1.99 Å", "log10_prefactor": 12.7}, {"step": "CO* → CO(g)", "times": "4", "rev-vdW-DF2": [0.93, 0.93, 6.4, 7.9, 9.0], "r²SCAN+rVV10": [1.14, 1.14, 4.1, 6.1, 7.4], "optB88-vdW": [0.86, 0.86, 7.1, 8.5, 9.5], "RPBE": [0.47, 0.47, 11.2, 11.9, 12.4], "log10_prefactor": 16.1}, {"step": "2 CH* → C2H2*", "times": "2", "values": "as above"}, {"step": "2 NH* → NHNH*", "times": "4", "rev-vdW-DF2": [0.92, 1.63, -4.0, -1.0, 1.2], "r²SCAN+rVV10": [1.15, 1.78, -5.6, -2.3, 0.1], "optB88-vdW": [0.95, 1.64, -4.1, -1.0, 1.1], "RPBE": [0.79, 1.65, -4.2, -1.2, 1.0], "bonds_at_the_saddle": "N–N 1.88 Å", "log10_prefactor": 13.4}, {"step": "NHNH* → NHNH(g)", "times": "4", "rev-vdW-DF2": [0.96, 0.96, 7.1, 8.8, 9.9], "r²SCAN+rVV10": [1.34, 1.34, 3.1, 5.4, 7.0], "optB88-vdW": [0.91, 0.91, 7.7, 9.2, 10.2], "RPBE": [0.1, 0.1, 13.0, 13.1, 13.1], "log10_prefactor": 17.2}, {"step": "2 C* → C2*", "times": "6/7", "note": "Its top isn't a converged saddle, but is held where a learned potential's was.", "rev-vdW-DF2": [-3.13, 0.0, 13.0, 13.1, 13.1], "r²SCAN+rVV10": [-3.19, 0.0, 13.0, 13.1, 13.1], "optB88-vdW": [-3.19, 0.0, 13.0, 13.1, 13.1], "RPBE": [-3.19, 0.0, 13.0, 13.1, 13.1], "log10_prefactor": 13.1}, {"step": "C2* + H* → CHC*", "times": "6/7", "rev-vdW-DF2": [-0.56, 0.89, 4.3, 5.9, 7.0], "r²SCAN+rVV10": [-0.42, 0.98, 3.3, 5.0, 6.3], "optB88-vdW": [-0.57, 0.93, 3.8, 5.5, 6.7], "RPBE": [-0.62, 0.89, 4.2, 5.8, 7.0], "bonds_at_the_saddle": "C–H 1.54 Å", "log10_prefactor": 13.7}, {"step": "CHC* + H* → C2H2*", "times": "6/7", "rev-vdW-DF2": [-0.64, 1.05, 2.6, 4.5, 5.8], "r²SCAN+rVV10": [-0.53, 1.17, 1.2, 3.4, 4.9], "optB88-vdW": [-0.65, 1.08, 2.2, 4.1, 5.5], "RPBE": [-0.69, 1.06, 2.5, 4.4, 5.7], "bonds_at_the_saddle": "C–H 1.59 Å", "log10_prefactor": 13.7}, {"step": "C2H2* → C2H2(g)", "times": "20/7", "values": "as above"}, {"step": "F* + H* → HF*", "times": "16/7", "values": "as above"}, {"step": "HF* → HF(g)", "times": "72/7", "values": "as above"}]}]}, "competing_reactions": {"fastest_steps_of_each_reactant_and_ligand": {"Cu(hfac)2*": [{"step": "Cu(hfac)2* → Cu(hfac)* + hfac*", "values": "as above"}, {"step": "Cu(hfac)2* + H* → Cu(hfac)* + Hhfac*", "rev-vdW-DF2": [0.15, 5.1, 6.6, 7.7], "r²SCAN+rVV10": [0.53, 1.07, 2.7, 4.6, 6.0], "optB88-vdW": [0.25, 0.87, 4.8, 6.3, 7.4], "RPBE": [-0.54, 0.67, 6.9, 8.1, 8.9], "bonds_at_the_saddle": "Cu–O 2.40 Å, O–H 1.35 Å", "log10_prefactor": 14.0}, {"step": "Cu(hfac)2* → Cu(CF3C(O)CC(CF3)O)(hfac)* + H*", "rev-vdW-DF2": [0.36, 1.22, 1.7, 3.6, 5.0], "r²SCAN+rVV10": [0.08, 1.09, 3.0, 4.7, 5.9], "optB88-vdW": [0.46, 1.32, 0.6, 2.7, 4.2], "RPBE": [0.94, 1.64, -2.8, -0.1, 1.8], "bonds_at_the_saddle": "C–H 1.66 Å", "log10_prefactor": 14.3}, {"step": "Cu(hfac)2* → Cu(hfac)2(g)", "rev-vdW-DF2": [1.65, 1.65, 0.3, 3.3, 5.3], "r²SCAN+rVV10": [2.08, 2.08, -4.2, -0.5, 2.1], "optB88-vdW": [2.04, 2.04, -3.8, -0.1, 2.4], "RPBE": [-0.42, 0.0, 13.0, 13.1, 13.1], "log10_prefactor": 17.8}], "NH3*": [{"step": "NH3* → NH3(g)", "rev-vdW-DF2": [0.68, 0.68, 8.7, 9.7, 10.4], "r²SCAN+rVV10": [0.82, 0.82, 7.1, 8.4, 9.3], "optB88-vdW": [0.68, 0.68, 8.6, 9.6, 10.3], "RPBE": [0.22, 0.22, 13.0, 13.1, 13.1], "log10_prefactor": 15.6}, {"step": "NH3* + N* → NH2* + NH*", "rev-vdW-DF2": [-0.7, 0.43, 8.9, 9.4, 9.7], "r²SCAN+rVV10": [-0.82, 0.46, 8.5, 9.1, 9.5], "optB88-vdW": [-0.7, 0.44, 8.8, 9.3, 9.7], "RPBE": [-0.56, 0.49, 8.2, 8.8, 9.3], "bonds_at_the_saddle": "N–H 1.20 Å, N–H 1.45 Å", "log10_prefactor": 13.2}, {"step": "NH3* + O* → NH2* + OH*", "rev-vdW-DF2": [-0.02, 0.52, 8.2, 9.1, 9.7], "r²SCAN+rVV10": [-0.14, 0.48, 8.6, 9.3, 9.9], "optB88-vdW": [-0.01, 0.5, 8.4, 9.2, 9.8], "RPBE": [0.13, 0.55, 7.8, 8.7, 9.4], "bonds_at_the_saddle": "N–H 2.49 Å, H–O 0.98 Å", "log10_prefactor": 13.6}, {"step": "NH3* → NH2* + H*", "rev-vdW-DF2": [0.54, 1.65, -2.7, -0.1, 1.8], "r²SCAN+rVV10": [0.36, 1.64, -2.7, 0.0, 1.9], "optB88-vdW": [0.57, 1.69, -3.2, -0.4, 1.5], "RPBE": [0.71, 1.77, -4.1, -1.2, 0.9], "bonds_at_the_saddle": "N–H 1.67 Å", "log10_prefactor": 14.4}], "hfac*": [{"step": "hfac* + NH3* → Hhfac* + NH2*", "rev-vdW-DF2": [0.65, 0.82, 3.8, 5.2, 6.1], "r²SCAN+rVV10": [0.9, 1.0, 1.9, 3.6, 4.7], "optB88-vdW": [0.67, 0.83, 3.7, 5.1, 6.0], "RPBE": [0.33, 0.69, 5.1, 6.3, 7.0], "bonds_at_the_saddle": "N–H 1.60 Å, O–H 1.07 Å", "log10_prefactor": 12.3}, {"step": "hfac* → CF2C(O)CHC(CF3)O* + F*", "values": "as above"}, {"step": "hfac* → CF3C(O)CC(CF3)O* + H*", "values": "as above"}]}, "the_precursor_alone": {"about": "One dose and purge of the precursor on the clean face at 400 °C, in rev-vdW-DF2's simulation.", "gases_given_off_less_taken_up_per_nm2": {"Cu(hfac)2(g)": -2.0, "HF(g)": 1.2, "Hhfac(g)": 1.1, "C2H2(g)": 0.13, "H2(g)": 0.056, "C2H4(g)": 0.018}, "left_on_each_nm2": {"CF3C(O)CC(CF3)O*": 2.5, "F*": 0.67, "CCO*": 0.62}, "one_of_its_routes": "Cu(hfac)2(g) → Cu(s) + Hhfac(g) + CF3C(O)CC(CF3)O*", "steps": [{"step": "Cu(hfac)2(g) → Cu(hfac)2*", "values": "as above"}, {"step": "Cu(hfac)2* → Cu(hfac)* + hfac*", "values": "as above"}, {"step": "Cu(hfac)* → Cu* + hfac*", "values": "as above"}, {"step": "hfac* → CF3C(O)CC(CF3)O* + H*", "values": "as above"}, {"step": "hfac* + H* → Hhfac*", "rev-vdW-DF2": [0.1, 0.88, 4.4, 6.0, 7.1], "r²SCAN+rVV10": [0.54, 1.17, 1.4, 3.5, 5.0], "optB88-vdW": [0.1, 0.91, 4.1, 5.8, 6.9], "RPBE": [-0.38, 0.68, 6.5, 7.8, 8.6], "bonds_at_the_saddle": "O–H 1.37 Å", "log10_prefactor": 13.7}, {"step": "Hhfac* → Hhfac(g)", "rev-vdW-DF2": [0.47, 0.47, 12.9, 13.1, 13.1], "r²SCAN+rVV10": [0.67, 0.67, 10.7, 11.8, 12.5], "optB88-vdW": [0.66, 0.66, 10.8, 11.9, 12.6], "RPBE": [-0.35, 0.0, 13.0, 13.1, 13.1], "log10_prefactor": 17.2}, {"step": "Cu* → Cu(s)", "values": "as above"}]}, "by_thermodynamics": {"about": "Each reactant's most favourable overall reaction by itself or with the film, whatever its rate, among the calculated solids and this network's gases, by rev-vdW-DF2's free energy at 300 °C.", "Cu(hfac)2": {"reaction": "4 Cu(s) + Cu(hfac)2(g) → 5 CuF2(s) + 8 C(s) + 2 CO2(g) + 2 HF(g)", "electronic energy, and free energy at 200, 300 and 400 °C with each gas at 1 bar, in eV": {"rev-vdW-DF2": [-5.39, -7.35, -7.71, -8.06], "r²SCAN+rVV10": [-7.94, -9.89, -10.25, -10.61], "optB88-vdW": [-6.79, -8.75, -9.11, -9.46], "RPBE": [-3.96, -5.91, -6.27, -6.63]}, "agreement": "The functionals agree on the sign at 300 °C, where they differ by up to 3.98 eV, or 48% of its mean size."}, "NH3": {"reaction": "NH3(g) → 3/2 H2(g) + 1/2 N2(g)", "electronic energy, and free energy at 200, 300 and 400 °C with each gas at 1 bar, in eV": {"rev-vdW-DF2": [-0.01, -0.12, -0.24], "r²SCAN+rVV10": [0.99, 0.14, 0.03, -0.09], "optB88-vdW": [0.77, -0.08, -0.19, -0.31], "RPBE": [0.8, -0.05, -0.16, -0.28]}}}, "decomposition_in_the_gas": {"method": "Single points in Gaussian bases in our DFT code, on PBE0-D3(BJ) structures, for the single steps that a search with the learned potential OrbMol-v2 found likeliest. Saddles have transition-state theory's rates, and bonds that break without one a ceiling, from rejoining at every collision. The rates are for 10 Pa of the vapour in 100 Pa of N2, and are forward ones alone, so less is lost where the products rejoin. Surfaces, chains and routes of several steps aren't counted, and can be far faster. Against 5 measured rates of silanes' and aluminium alkyls' eliminations at high pressure, the rates were off by a mean factor of 18.1 in ωB97M-V, 19.8 in PBE0-D3(BJ) and 86.0 in r²SCAN-D4. As free-energy barriers, in ωB97M-V, 8 differences between them of over 0.2 eV (0.68 on average) were 29% off, and 100% had the right sign. So ωB97M-V missed our pass mark (tenfold, with differences under 50% off and 85% right in sign). No transition metal's rate was checked, nor the slowing at low pressure. These rates aren't in the simulation.", "Cu(hfac)2": {"fastest_at_400_°C": "Cu(hfac)2 → Cu(hfac) + hfac", "log10 of a ceiling on the calculated channels' forward rate per second at 200, 300 and 400 °C": {"ωB97M-V": [-12.0, -6.1, -2.0], "PBE0-D3(BJ)": [-12.3, -6.5, -2.4], "r²SCAN-D4": [-9.9, -5.6, -2.3], "ωB97M(2)": [-8.6, -3.4, 0.3]}}, "NH3": {"fastest_at_400_°C": "NH3 → NH2 + H", "log10 of a ceiling on the calculated channels' forward rate per second at 200, 300 and 400 °C": {"ωB97M-V": [-38.2, -29.6, -23.6], "PBE0-D3(BJ)": [-36.8, -28.6, -22.7], "r²SCAN-D4": [-36.3, -28.1, -22.3], "ωB97M(2)": [-38.4, -29.8, -23.8], "CCSD(T)": [-37.9, -29.4, -23.5]}}}}, "simulated_growth": {"about": "Simulated every 25 °C. Growth is the metal's atoms a nm² in the last cycle, and counts from 0.15. It's unlimited, as in chemical vapour deposition, if it's over 30 or if a dose of the precursor by itself still deposits over a quarter as much after 200 to 1,900 s of it, on the shared steps, which lack any traps or routes that this cycle's add. That deposit may then still be changing, by tenfold or more. What one reactant deposits otherwise is named at about that share, and etching is a net loss of the metal. Such rates assume an endless supply of gas. Self-limited growth needn't be saturated, since the cycle may clear the residues that stop a reactant by itself. A window is where growth is self-limited, the metal's share of the deposit is within 9 at.% of the film's, the precursor doesn't go on depositing with its residues, and no foreign solid is named. One is named only if it's favoured at the end of every dose (in unlimited growth, of the precursor's), among the elements and the incomplete set of compounds, nearly all binary, that were calculated. The face also has to hold over one atom a nm² of each of its foreign elements, even if only in whole ligands, so a solid may be favoured within a window too. Of several, the one that gains most for each of its atoms is named, though another may be more stable. Wherever growth passed those tests as self-limited, up to five cycles were also run with the precursor's dose 100 times as long, and likewise with that of any co-reactant with Al or Zn. The precursor's part of a deposit is its metal, and that co-reactant's is all the rest. Unless that part was then under 4.5 atoms a nm², or under 7.5 times the usual growth, whole runs followed with the dose 10 and 100 times as long, and one that swings gives its mean. A rise from one length to the next is steep if each usual dose's length adds over 0.15 atoms a nm², and over a quarter of the usual growth. Growth doesn't count as self-limited where that part passes 45 atoms a nm² (80 for the precursor on a metal, with a co-reactant of Si or B, or with one of Al or Zn where the precursor alone deposits under 0.15) with or after a steep rise, even if it then levels off. Where the hundredfold dose gave under 45, but over 13.5 and over 22.5 times the usual growth, a dose 1,000 times as long was run too, which counts only if its own rise is steep. All those runs start from the clean face, which a longer dose can poison sooner, so a rise can be missed. The amounts are given up to 400 °C, and not for the further runs. All four functionals put every checked deposition from a halide, a carbonyl or RuO4 too far uphill, by about half of its enthalpy's mean size, so a lack of growth, or etching, may be false even where they agree.", "doubt": "As the precursor lands, a ligand already lets go of much of its hold on the metal, so its binding includes that, and its first barriers aren't those of the whole molecule. Whether a search finds such a form is partly chance, and can make similar precursors' binding differ by over 2 eV. The precursor's carbon has no sink in the model's main runs, so any that stays shuts the face, and limits the growth by assumption. A lack of deposition by the precursor alone, or a window's upper end, is therefore no sign that it's stable. In the other limit, if its carbon can also become graphite with no barrier, which may be too easy, the precursor alone still stops up to 650 °C in rev-vdW-DF2. Other residues, or fragments that don't reach bare C, can still shut the face, so that is no sign of stability either.", "rev-vdW-DF2": {"outcomes": {"50 °C": "no growth of Cu", "75 to 450 °C": "no growth of Cu, with solid C favoured", "475 to 525 °C": "self-limited growth, with solid C favoured", "550 to 650 °C": "self-limited growth"}, "°C": [100, 150, 200, 250, 300, 350, 400], "Cu in a cycle": [0, 0, 0, 0, 0, 0, 0.018], "Cu from the precursor alone, with no sink for its carbon": [0, 0, 0, 0, 0, 0, 0], "Cu from the precursor alone, if its residues can form solids, and its carbon graphite, with no barrier": [0, 0, 0, 0, 0, 0, 0], "C left in broken ligands by its first dose": [3.1, 10, 14, 14, 14, 14, 14], "at_400_°C_where_the_cycles_give_no_growth": {"left_on_each_nm2": {"CCO*": 10, "N*": 0.059}, "most_limiting_step": "CHCO* → CO* + CH*, in the dose and purge of NH3. Its barrier on the bare face is 1.33 eV. Made ten times faster both ways, it raises the growth a few cycles later from 0.018 to 0.17, the most of 48 tried that pile up no residue. Over the last 20 of 200 more cycles the mean growth is 0.17 with that haste, and 0.018 without."}}, "r²SCAN+rVV10": {"outcomes": {"50 to 75 °C": "no growth of Cu", "100 to 425 °C": "no growth of Cu, with solid C favoured", "450 to 500 °C": "self-limited growth, with solid C favoured", "525 to 650 °C": "self-limited growth"}, "°C": [100, 150, 200, 250, 300, 350, 400], "Cu in a cycle": [0, 0, 0, 0, 0, 0, 0.025], "Cu from the precursor alone, with no sink for its carbon": [0, 0, 0, 0, 0, 0, 0], "Cu from the precursor alone, if its residues can form solids, and its carbon graphite, with no barrier": [0, 0, 0, 0, 0, 0, 0], "C left in broken ligands by its first dose": [3.9, 11, 14, 14, 12, 11, 10], "at_400_°C_where_the_cycles_give_no_growth": {"left_on_each_nm2": {"CCO*": 10, "N*": 2.8, "NH*": 0.34}, "most_limiting_step": "CHCO* → CO* + CH*, in the dose and purge of NH3. Its barrier on the bare face is 1.29 eV. Made ten times faster both ways, it raises the growth a few cycles later from 0.025 to 0.28, the most of 50 tried that pile up no residue. Over the last 20 of 200 more cycles the mean growth is 0.28 with that haste, and 0.025 without."}}, "optB88-vdW": {"outcomes": {"50 to 75 °C": "no growth of Cu, with solid Cu3N (which is unstable to its elements at 300 °C, and so stands for an impure film) favoured", "100 to 450 °C": "no growth of Cu, with solid C favoured", "475 to 550 °C": "self-limited growth, with solid C favoured", "575 to 650 °C": "self-limited growth"}, "°C": [100, 150, 200, 250, 300, 350, 400], "Cu in a cycle": [0, 0, 0, 0, 0, 0, 0.0093], "Cu from the precursor alone, with no sink for its carbon": [0, 0, 0, 0, 0, 0, 0], "Cu from the precursor alone, if its residues can form solids, and its carbon graphite, with no barrier": [0, 0, 0, 0, 0, 0, 0], "C left in broken ligands by its first dose": [0.4, 4.8, 12, 14, 14, 14, 13], "at_400_°C_where_the_cycles_give_no_growth": {"left_on_each_nm2": {"CCO*": 10}, "most_limiting_step": "CHCO* → CO* + CH*, in the dose and purge of NH3. Its barrier on the bare face is 1.40 eV. Made ten times faster both ways, it raises the growth a few cycles later from 0.0093 to 0.088, the most of 44 tried that pile up no residue. Over the last 20 of 200 more cycles the mean growth is 0.088 with that haste, and 0.0093 without."}}, "RPBE": {"outcomes": {"50 to 650 °C": "no growth of Cu"}, "°C": [100, 150, 200, 250, 300, 350, 400], "Cu in a cycle": [0, 0, 0, 0, 0, 0, 0], "Cu from the precursor alone, with no sink for its carbon": [0, 0, 0, 0, 0, 0, 0], "Cu from the precursor alone, if its residues can form solids, and its carbon graphite, with no barrier": [0, 0, 0, 0, 0, 0, 0], "C left in broken ligands by its first dose": [0, 0, 0, 0, 0, 0, 0], "at_400_°C_where_the_cycles_give_no_growth": {"left_on_each_nm2": {}, "most_limiting_step": "hfac* → CF3C(O)CC(CF3)O* + H*, in the dose and purge of Cu(hfac)2. Its barrier on the bare face is 1.30 eV. Made ten times faster both ways, it raises the growth a few cycles later from 5.2e-05 to 0.00019, the most of 39 tried that pile up no residue. Over the last 20 of 200 more cycles the mean growth is 0.00016 with that haste, and 5.1e-05 without."}}, "rev-vdW-DF2, if every adsorbate crowds every other": {"50 °C": "no growth of Cu", "75 to 450 °C": "no growth of Cu, with solid C favoured", "475 to 525 °C": "self-limited growth, with solid C favoured", "550 to 650 °C": "self-limited growth"}}, "one_simulated_cycle": {"about": "Cycle 25 of rev-vdW-DF2's simulation at 475 °C, on each nm². Only the largest amounts are given.", "doses": [{"dose": "Cu(hfac)2", "gases_given_off_less_taken_up": {"Cu(hfac)2(g)": -0.38, "HF(g)": 0.35, "Hhfac(g)": 0.11, "C2H2(g)": 0.043, "H2(g)": 0.033, "C2H4(g)": 0.0076}, "left_after_its_purge": {"CCO*": 7.9, "CF3C(O)CC(CF3)O*": 0.54, "F*": 0.31}}, {"dose": "NH3", "gases_given_off_less_taken_up": {"NH3(g)": -4.5, "HF(g)": 3.4, "H2(g)": 2.7, "NHNH(g)": 1.4, "CO(g)": 1.2, "C2H2(g)": 0.81, "N2(g)": 0.73}, "left_after_its_purge": {"CCO*": 7.7}}]}, "simulated_window_up_to_400_°C": {"rev-vdW-DF2": "none", "r²SCAN+rVV10": "none", "optB88-vdW": "none", "RPBE": "none", "agreement": "No functional has one.", "rev-vdW-DF2, if every adsorbate crowds every other": "none"}}